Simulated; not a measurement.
{"formula": "NaAu2Sb2", "space_group": "C2/m", "property": "electric field gradients and quadrupole couplings", "method": {"name": "r²SCAN+rVV10", "program": "dft", "known_error": "These runs use's own PAW data, which differ from the ground state's."}, "notes": ["The gradients are for atoms at rest. Vzz is the tensor's principal value of largest size. A coupling is the size of eQVzz/h, for the isotope's tabulated quadrupole moment Q (Stone, IAEA, INDC(NDS)-0833, 2021).", "Spin–orbit coupling is left out, which can move the gradients at and beside Au and Sb. In our tests it moved some heavy elements' by next to nothing, and Bi's in Bi₂Se₃ by over half."], "caution": "Some of these results are doubtful; see the notes after them.", "structure": {"cell": {"a": 11.957, "b": 4.551, "c": 5.009, "beta": 116.5}, "sites": [["Na", "2a", 0, 0, 0], ["Au", "4i", 0.22, 0, 0.8234], ["Sb", "4i", 0.3766, 0, 0.4826]], "relaxed_in": "r²SCAN+rVV10", "starting_structure": "a calculated one, made by putting other elements into a structure from the Materials Project or the Crystallography Open Database and relaxing it with the learned potential PET-OMat"}, "values": {"sites": {"Na": {"Vzz_1e21_V_per_m2": -0.28, "asymmetry": 0.45, "isotope": "23Na", "quadrupole_coupling_size_MHz": 0.702, "highest_NQR_line_MHz": 0.363}, "Au": {"Vzz_1e21_V_per_m2": 25.0, "asymmetry": 0.76, "Vzz_axis": "along a", "isotope": "197Au", "quadrupole_coupling_size_MHz": 331, "highest_NQR_line_MHz": 181}, "Sb": {"Vzz_1e21_V_per_m2": 12.6, "asymmetry": 0.53, "isotope": "121Sb", "quadrupole_coupling_size_MHz": 165, "highest_NQR_line_MHz": 47.2}}}, "ground_state": {"method": "r²SCAN+rVV10", "program": "dft", "energy_above_hull_meV_per_atom": 30, "magnetic_order": "none"}, "notes_on_the_results": {"notes": ["By Löwdin's projections in the DFT code, Au's d orbitals hold 9.69 electrons, and dxy + dx²−y² − (dxz + dyz)/2 − dz² is −0.11, with z along the axis of Vzz. These counts move charge from anions to cations, so they compare only between sites with like neighbours, and to about 0.03 electron. A positive imbalance makes Vzz more positive, but uneven p orbitals, which aren't counted, often outweigh it.", "The gradient at Au is less sure than the known error says. Those of linear gold(I) were 11 to 38% too small, and those of square-planar gold(III) up to 1.9 mm/s off, most of all where the measured one is near zero.", "At Na and Sb, a coarser mesh of k-points may change the gradient by up to a quarter, or by 0.04 × 10²¹ V/m² where it is small."]}, "run_times": {"this_property": ["r²SCAN+rVV10 single point with electric field gradients (5 atoms, 3,456 k-points): 3.6 min on 4 vCPUs (Intel Xeon).", "r²SCAN+rVV10 single point with electric field gradients on a coarser k-mesh as a check (5 atoms, 1,620 k-points): 45 s on 4 vCPUs (Intel Xeon).", "r²SCAN+rVV10 single point (5 atoms, 768 k-points): 9 s on 16 vCPUs (Intel Xeon).", "Together these used 20 vCPU-minutes."]}}